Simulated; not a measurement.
{"formula": "Li2In2GeSe6", "space_group": "Cc", "property": "the gap in a hybrid that is tuned to an exact condition in this crystal", "method": {"name": "an optimally tuned hybrid, starting from the crystal as relaxed in r²SCAN+rVV10", "program": "Our DFT code; Quantum ESPRESSO 7.5 and the patched development version 8.0dev_s227 for the tuning; Wannier90 4.0.3", "run_in": "an optimally tuned hybrid with spin–orbit coupling", "in_general": "It is a PBE-based variant of Wing et al.'s hybrid (arXiv:2012.03278). Exact exchange has a share 1/ε∞ at long range. At short range it is tuned until removing an electron from a valence Wannier function costs its level's depth. Elements beyond Ni bring spin–orbit coupling. On 16 simple solids' measured cells, ours missed measured gaps by 0.13 eV on average, 0.4 at worst, allowing for omitted zero-point motion. Quantum ESPRESSO gives the energies, Wannier90 the function, pydefect the images' term and our DFT code the bands. Our own scripts find the share and the function's level and spread, and take spin–orbit coupling and off-mesh edges from a simpler hybrid.", "caveats": ["With r²SCAN's permittivity in place of a hybrid's, this version's gaps lay 0.1 eV under the published method's on average in 16 solids, and 0.3 eV under at most."]}, "notes": ["The crystal as relaxed in r²SCAN+rVV10 was calculated, with no atom moved, in a hybrid based on PBE whose share of exact exchange changes smoothly with the distance between electrons, from one value to another, and is half-way at 1.3 Å. That distance, set by a range parameter of 0.2 per bohr, is held fixed. Quantum ESPRESSO and Wannier90 tuned the share, and our DFT code gave the bands."], "values": {"band_gap_by_the_optimally_tuned_hybrid_in_eV": 2.62, "excess_of_the_least_direct_gap_over_the_band_gap_by_the_optimally_tuned_hybrid_in_eV": 0, "tuned_share_of_exact_exchange_at_short_range_in_%": 33.5, "spread_of_the_Wannier_function_that_it's_tuned_on_in_Å²": 2.35}, "structure": {"cell": {"a": 12.762, "b": 7.449, "c": 12.694, "beta": 110.04}, "sites": [["Li", "4a", 0, 0.1005, 0], ["Li", "4a", 0.211, 0.2947, 0.6676], ["In", "4a", 0.0234, 0.4068, 0.3142], ["In", "4a", 0.3458, 0.0702, 0.0102], ["Ge", "4a", 0.275, 0.2336, 0.2517], ["Se", "4a", 0.0182, 0.2549, 0.4971], ["Se", "4a", 0.1965, 0.2623, 0.0577], ["Se", "4a", 0.2031, 0.9775, 0.3061], ["Se", "4a", 0.2299, 0.4859, 0.3371], ["Se", "4a", 0.3972, 0.2301, 0.6235], ["Se", "4a", 0.4684, 0.2491, 0.3031]], "relaxed_in": "r²SCAN+rVV10", "starting_structure": "a measured one from the Crystallography Open Database"}, "notes_on_the_results": {"notes": ["At long range the share is 17.0%, the inverse of the electronic permittivity, which by perturbation theory in r²SCAN is 5.89, the mean of the principal values 5.45, 5.93 and 6.28.", "The share at short range was tuned on a Wannier function of the topmost isolated valence bands (15 per formula unit). Of the functions nearest to Se, which make up 90% of the levels near the valence top, it had the highest mean level in a first trial. Its centre is at Se, and its spread is 2.35 Å².", "In exact theory, taking an electron out of the highest filled level costs just that level's depth. A solid's bands are too spread out to show whether a hybrid obeys this, so it is asked of the function. In a cell of 66 atoms, with 0.29 eV added for the hole's periodic images, taking the electron out cost 0.13 eV more than the depth at a share of 27%, and 0.01 eV more than the depth at a share of 33%. A straight line through those gives the tuned share, 33.5%. An error of a tenth in the images' term would move that by 1.5 points.", "Band gap in the tuned hybrid, with spin–orbit coupling: 2.62 eV, direct, at Γ. Without the coupling the band gap is 2.71 eV. The change that the coupling makes was found on a coarser k-mesh."]}, "run_times": {"this_calculation": ["Our DFT code, r²SCAN DFPT permittivity and Born charges with their ground state (22 atoms, 30 k-points, 75-point k-mesh for the density and further k-points of its own for the field's response): 4.3 min on 16 vCPUs (Intel Xeon).", "pydefect, image-charge correction: 1 s on 4 vCPUs (Intel Xeon).", "Our DFT code, PBE-based global hybrid single point with band energies (22 atoms, 18 k-points, bands at 4 k-points): 4.0 min on 32 vCPUs (Intel Xeon).", "Our DFT code, PBE-based global hybrid single point with band energies (22 atoms, 9 k-points, bands at 5 k-points): 5.2 min on 16 vCPUs (Intel Xeon).", "Our DFT code, range-separated hybrid single point (22 atoms, 18 k-points): 1.7 min on 32 vCPUs (Intel Xeon).", "Our DFT code, range-separated hybrid single point (22 atoms, 9 k-points): 2.5 min on 16 vCPUs (Intel Xeon).", "Our DFT code, r²SCAN+SOC single point with band energies (22 atoms, 15 k-points, with a search for the band edges over many further k-points): 41 s on 16 vCPUs (Intel Xeon).", "Our DFT code, PBE-based global hybrid+SOC single point with band energies (22 atoms, 9 k-points, bands at 1 k-point): 13 min on 32 vCPUs (Intel Xeon)."]}}